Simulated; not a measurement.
{"formula": "Ti2Pd3Sn", "space_group": "P-3m1", "property": "relaxed structure and formation energy", "method": {"name": "r²SCAN", "program": "dft", "known_error": "On alloys and other crystals with few anions or none in our tests, it missed measured formation enthalpies by 0.05 eV per atom and volumes by 1.5% on average. Its competing phases and elements may have used any of our builds. Put on one zero, their energies agreed within 0.13 meV per atom in nine of ten, but about one magnetic run in fifty ended in another state."}, "notes": ["A learned potential took the relaxation's first steps, and DFT finished it. No distortion of lower symmetry was looked for, except any that an order of spins or orbitals brings, so the crystal may be unstable against one.", "The values with spin–orbit coupling rest on a further run, with no atom moved. All the others leave it out.", "The hull is built from a list of measured and predicted phases of these elements, in the same method. Most of those were relaxed by a learned potential and then loosely by DFT, which in a few left the potential's cell as it was.", "In our tests the cohesive energies of 22 transition metals missed by 0.4 eV per atom on average, and a compound carries its elements' errors in proportion.", "The states at the Fermi level are averaged over about 0.1 eV.", "A label such as Ti1 counts that element's sites, in the structure's order.", "The formation energy is relative to ω-Ti (lower in r²SCAN than its usual form), fcc Pd (ferromagnetic in r²SCAN, unlike the real metal; the moments lower that metal by about 10 meV per Pd atom) and grey Sn.", "Our list of phases has no other structure of this formula, so none was compared.", "r²SCAN puts grey tin, the reference for Sn, about 0.1 eV per atom too far below white tin, the metal (against the real difference in Mehl et al., arXiv:2010.07168). So a metal's formation energy can be about 0.1 eV too high for each Sn atom, as our fit to measured intermetallics also finds, with a wide scatter. That changes its energy above the hull only where elemental Sn is a competing phase."], "structure": {"cell": {"a": 4.5, "c": 11.235}, "sites": [["Ti", "1a", 0, 0, 0], ["Ti", "1b", 0, 0, 0.5], ["Ti", "2d", "1/3", "2/3", 0.1744], ["Pd", "2c", 0, 0, 0.2323], ["Pd", "2d", "1/3", "2/3", 0.4291], ["Pd", "2d", "1/3", "2/3", 0.9436], ["Sn", "2d", "1/3", "2/3", 0.674]], "relaxed_in": "r²SCAN", "before_relaxation": {"source": "a calculated one from the Alexandria database", "space_group": "P-3m1", "cell": {"a": 4.529, "c": 11.299}, "sites": [["Ti", "1a", 0, 0, 0], ["Ti", "1b", 0, 0, 0.5], ["Ti", "2d", "1/3", "2/3", 0.1737], ["Pd", "2c", 0, 0, 0.2331], ["Pd", "2d", "1/3", "2/3", 0.4279], ["Pd", "2d", "1/3", "2/3", 0.9424], ["Sn", "2d", "1/3", "2/3", 0.6737]]}}, "values": {"formation_energy_eV_per_atom": -0.568, "energy_above_hull_meV_per_atom": 74, "cohesive_energy_eV_per_atom": 4.72, "band_gap_eV": 0.0, "states_at_fermi_level_per_eV_per_atom": 0.81, "unenhanced_sommerfeld_coefficient_mJ_per_K2_per_mol_of_atoms": 1.91, "density_g_per_cm3": 9.0, "volume_Å3_per_atom": 16.42, "magnetic_order": "none", "formation_energy_with_spin_orbit_eV_per_atom": -0.566, "band_gap_with_spin_orbit_eV": 0.0, "states_at_fermi_level_with_spin_orbit_per_eV_per_atom": 0.81, "dimensions_of_bonding": 3, "is_polar": false, "nearest_neighbours_Å": {"Ti–Pd": 2.59, "Pd–Sn": 2.75}, "neighbours": {"Ti1": "8 Pd (2 at 2.61 and 6 at 2.67 Å) and 6 Ti at 3.25 Å", "Ti2": "8 Pd (6 at 2.72 and 2 at 3.01 Å) and 6 Sn at 3.25 Å", "Ti3": "8 Pd at 2.59 to 2.92 Å, 3 Sn at 3.11 Å and 3 Ti at 3.25 Å", "Pd1": "5 Ti (1 at 2.61, 3 at 2.68 and 1 at 3.01 Å) and 3 Sn at 2.80 Å", "Pd2": "4 Ti (3 at 2.72 and 1 at 2.86 Å), 4 Sn (1 at 2.75 and 3 at 2.84 Å) and 3 Pd at 3.05 Å", "Pd3": "7 Ti (1 at 2.59, 3 at 2.67 and 3 at 2.92 Å), 3 Pd at 2.89 Å and 1 Sn at 3.03 Å", "Sn": "8 Pd at 2.75 to 3.03 Å and 6 Ti (3 at 3.11 and 3 at 3.25 Å)"}, "lowest_mixture_of_other_formulas": [{"formula": "TiPdSn", "space_group": "F-43m", "share_of_atoms": 0.5, "formation_energy_eV_per_atom": -0.635, "structure_is_from": "the Materials Project"}, {"formula": "TiPd2", "space_group": "Immm", "share_of_atoms": 0.5, "formation_energy_eV_per_atom": -0.649, "structure_is_from": "the Materials Project"}], "energy_above_that_mixture_meV_per_atom": 74}, "notes_on_the_results": {"notes": ["No lower state came from starting with parallel or opposed spins."]}, "run_times": {"relaxation_and_ground_state": ["The learned potential PET-MAD, first guess at the structure, which DFT may not use (12 atoms): 16 s on 4 vCPUs (AMD EPYC).", "r²SCAN single point, 18 runs (12 atoms): from 13 s to 50 s (both of those: 243 k-points, spin-polarised, light settings) on 4 vCPUs (Intel Xeon), summing to 8.9 min.", "r²SCAN single point, 3 runs (24 atoms, 128 k-points, spin-polarised, light settings): 37 to 61 s each on 16 vCPUs (Intel Xeon), summing to 2.3 min.", "r²SCAN relaxation (12 atoms, 243 k-points, 5 steps): 22 s on 16 vCPUs (Intel Xeon).", "r²SCAN single point with band energies (12 atoms, 243 k-points, bands at 139 k-points): 18 s on 16 vCPUs (Intel Xeon).", "r²SCAN single point with density of states (12 atoms, 144 k-points, 1,152-point k-mesh for the density of states): 6 s on 16 vCPUs (AMD EPYC).", "r²SCAN+SOC single point with density of states (12 atoms, 144 k-points, 1,152-point k-mesh for the density of states): 62 s on 16 vCPUs (Intel Xeon).", "Together these used 1.7 vCPU-hours."]}}